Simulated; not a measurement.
{"formula": "CsHgBr3", "space_group": "C2/c", "property": "relaxed structure and formation energy", "method": {"name": "r²SCAN+rVV10", "program": "dft"}, "notes": ["A learned potential took the relaxation's first steps, and DFT finished it. No distortion of lower symmetry was looked for, except any that an order of spins or orbitals brings, so the crystal may be unstable against one.", "The values with spin–orbit coupling rest on a further run, with no atom moved. All the others leave it out.", "The hull is built from a list of measured and predicted phases of these elements, in the same method. Most of those were relaxed by a learned potential and then loosely by DFT, which in a few left the potential's cell as it was.", "A label such as Cs1 counts that element's sites, in the structure's order.", "The formation energy is relative to bcc Cs, solid Hg and solid Br₂.", "The gap of a halide in r²SCAN+rVV10 is typically 25 to 35% too narrow, by our tests."], "values": {"formation_energy_eV_per_atom": -1.186, "energy_above_hull_meV_per_atom": 0, "cohesive_energy_eV_per_atom": 2.38, "band_gap_eV": 1.49, "gap_is_direct": false, "least_direct_gap_eV": 1.64, "density_g_per_cm3": 5.29, "volume_Å3_per_atom": 35.96, "magnetic_order": "none", "formation_energy_with_spin_orbit_eV_per_atom": -1.183, "band_gap_with_spin_orbit_eV": 1.46, "least_direct_gap_with_spin_orbit_eV": 1.61, "dimensions_of_bonding": 3, "is_polar": false, "nearest_neighbours_Å": {"Hg–Br": 2.52, "Cs–Br": 3.62}, "neighbours": {"Cs1": "12 Br at 3.62 to 4.37 Å [CsBr₁₂ cuboctahedron]", "Cs2": "11 Br at 3.77 to 4.40 Å [1 more Br at 4.82 Å]", "Hg1": "6 Br (2 at 2.52, 2 at 2.85 and 2 at 3.18 Å, the nearest two 165° apart)", "Hg2": "6 Br (4 at 2.54 to 2.83 and 2 at 3.19 to 3.25 Å)", "Br1 and Br2": "2 Hg at 2.81 to 2.85 Å (165 to 180° apart) and 4 Cs at 3.77 to 4.15 Å", "Br3 and Br5": "2 Hg (1 at 2.54 to 2.55 and 1 at 3.18 to 3.25 Å) (161 to 165° apart) and 4 Cs at 3.78 to 4.40 Å", "Br4": "2 Hg at 2.52 and 3.19 Å (155° apart) and 3 Cs (1 at 3.62, 1 at 3.79 and 1 at 4.13 Å)"}, "lowest_mixture_of_other_formulas": [{"formula": "CsHg2Br5", "space_group": "P2_1/m", "share_of_atoms": 0.533, "formation_energy_eV_per_atom": -0.947, "structure_is_from": "the Materials Project"}, {"formula": "Cs2HgBr4", "space_group": "P2_1/m", "share_of_atoms": 0.467, "formation_energy_eV_per_atom": -1.438, "structure_is_from": "the Materials Project"}], "energy_above_that_mixture_meV_per_atom": -10}, "measured": ["Measured on CsHgBr3 (trigonal noncentrosymmetric, P32): band gap 3.0 eV (powder, UV-vis diffuse reflectance).", "Measured on CsHgBr3 (P32): volume 37.04 Å³/atom (296 K, diffraction)."], "structure": {"cell": {"a": 23.465, "b": 7.893, "c": 14.179, "beta": 124.77}, "sites": [["Cs", "4c", 0.25, 0.25, 0], ["Cs", "8f", 0.0898, 0.2244, 0.187], ["Hg", "4e", 0, 0.7445, 0.25], ["Hg", "8f", 0.1636, 0.2421, 0.5799], ["Br", "4d", 0.25, 0.25, 0.5], ["Br", "8f", 0.0762, 0.0188, 0.9334], ["Br", "8f", 0.0828, 0.4808, 0.4554], ["Br", "8f", 0.0927, 0.2975, 0.714], ["Br", "8f", 0.2458, 0.0562, 0.7526]], "relaxed_in": "r²SCAN+rVV10", "before_relaxation": {"source": "a calculated one from the Materials Project", "space_group": "C2/c", "cell": {"a": 23.935, "b": 8.08, "c": 14.509, "beta": 125.32}, "sites": [["Cs", "4c", 0.25, 0.25, 0], ["Cs", "8f", 0.0889, 0.227, 0.1806], ["Hg", "4e", 0, 0.7495, 0.25], ["Hg", "8f", 0.1639, 0.2412, 0.5776], ["Br", "4d", 0.25, 0.25, 0.5], ["Br", "8f", 0.0763, 0.0168, 0.9327], ["Br", "8f", 0.0847, 0.4777, 0.4593], ["Br", "8f", 0.0902, 0.3, 0.7145], ["Br", "8f", 0.2445, 0.067, 0.7522]]}}, "notes_on_the_results": {"notes": ["Through its 6 Br, each Hg shares corners with 6 Hg (Hg–Br–Hg 155 to 180°). That count leaves out Cs.", "Another structure of this formula, in space group P3_221, lies 1 meV per atom above the crystal, which counts as a tie, and has nearly the same volume.", "No moments survive from a start with parallel spins.", "The band gap is indirect, from the zone-boundary point k = (1, 0, 0) to Γ. The least direct gap lies at Γ. Here k is in the reciprocal axes of the conventional cell."], "on_the_method": {"known_error": "On compounds with a large volume per atom in our tests, it missed measured formation enthalpies by 0.06 eV per atom and volumes by 1.7% on average. Its competing phases and elements may have used any of our builds. Put on one zero, their energies agreed within 0.13 meV per atom in nine of ten, but about one magnetic run in fifty ended in another state."}}, "run_times": {"relaxation_and_ground_state": ["The learned potential PET-MAD, first guess at the structure, which DFT may not use (30 atoms): 14 s on 4 vCPUs (Intel Xeon).", "r²SCAN+rVV10 single point (30 atoms, 12 k-points, spin-polarised): 16 s on 16 vCPUs (AMD EPYC).", "r²SCAN+rVV10 single point (30 atoms, 9 k-points): 23 s on 4 vCPUs (AMD EPYC).", "r²SCAN+rVV10 relaxation, 2 runs (30 atoms): 31 s (45 k-points, 2 steps) and 52 s (12 k-points, 8 steps) on 16 vCPUs (AMD EPYC).", "r²SCAN+rVV10 single point with band energies, 2 runs (30 atoms, 12 k-points): 30 s (bands at 36 k-points) and 34 s (bands at 41 k-points) on 16 vCPUs (AMD EPYC).", "r²SCAN+rVV10+SOC single point with band energies (30 atoms, 9 k-points, bands at 11 k-points): 30 s on 16 vCPUs (AMD EPYC).", "Together these used 54 vCPU-minutes."]}}